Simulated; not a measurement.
{"property": "capture of carriers at a defect's level", "host": "monoclinic HfO₂", "formula": "HfO2", "space_group": "P2_1/c", "defect": "S on a site of O next to Sc on a site of Hf", "symbol": "S_O–Sc_Hf", "level": "(+2/+1)", "lies_on": "site 2 of O's 2 kinds (3 Hf at a mean 2.08 Å in the crystal)", "method": "Every value is calculated by DFT, and not measured, in our plane-wave PAW DFT code. Each is under its method's name: the screened hybrid HSE06; DD-r²SCAN, which is r²SCAN with a share of 1/ε∞ = 0.22 of unscreened exact exchange; the middle-range hybrid HISS; or plain r²SCAN, whose gap is too narrow. The cell has 144 sites, on r²SCAN's lattice, with one mean-value k-point and smooth cutoffs centred on 510 eV (HSE06 and HISS) and 540 eV (DD-r²SCAN and r²SCAN). Each charge's start came from a search of many sites, shapes and spins in r²SCAN and HSE06, on an earlier build. HSE06 relaxed those starts. To find two states that a downhill path joins, one charge's structure is then given the other charge and relaxed. Each method relaxed both states at those spins, and followed each along the line through the minima, with closed shells kept unpolarised. Lower electronic states were searched for at both minima's structures, and not at the other points. The points take a looser SCF tolerance than the default, which moved a test's energy by under 0.2 meV. Where the carrier leaves its orbital on the defect, the difference of the two curves is extended as a straight line. Levels have Kumagai and Oba's correction (Phys. Rev. B 89, 195205), and count from that method's own band edges. The ions beyond the cell are added, as a second vibration that a point charge displaces, to the relaxation energies, Huang–Rhys factors, light, barriers and cross-sections. Cross-sections follow Alkauskas, Yan and Van de Walle (Phys. Rev. B 90, 075202), on each method's anharmonic curves. All take HSE06's electron–phonon coupling with the bands within 26 meV of the edge, uncorrected for the cell's charge, and a point charge's Sommerfeld factor at HSE06's harmonic mean mass. That analysis is by our own code. There is no spin–orbit coupling, dispersion term, vibrational entropy or narrowing of the gap by vibrations.", "lab_check": {"result": "This kind missed most of the marks that were set before it was compared with measurements. Only its levels passed. The figures are HSE06's, mostly for Si, Ge and GaN, and no gate oxide or silicon nitride was checked.", "levels": "Passed in HSE06 and DD-r²SCAN, and missed in the other two. 55 of 57 were found, and missed by 0.13 eV on average (10% of the gap), and by up to 0.67. DD-r²SCAN's missed by 0.13, HISS's by 0.18 and r²SCAN's by 0.28. Differences within a host missed by 0.14 eV, which is 90% of their mean size, though those over 0.2 eV had the right sign in 93% of pairs. The only three in oxides (Ga₂O₃ and ZnO) were all about 0.4 eV too shallow (34 to 71% of their depth). HSE06's gaps of GaN and AlN are 8% too narrow, and the other hybrids' 5 to 16% too wide. Oxides' gaps may be further off.", "relaxation_energies": "Missed. 20 were too large by 0.17 eV on average (53% of the measured mean), as an offset and not a factor, and the other hybrids' were larger still. In GaN about 0.07 eV of that comes from how the measured ones are defined. Changes within a host were good to 28%, and those over 0.1 eV had the right sign in 96% of pairs. Ten phonon energies were 37% too low, largely as they leave out the ions beyond the cell.", "light": "Missed. All 16 energies were too low, by 0.45 eV on average (17%; DD-r²SCAN's missed by 12% and HISS's by 11%) and by up to 1.3 in ZnO, though changes over 0.2 eV within a host all had the right sign. Ten widths in GaN were within 11% on average, but their order was unreliable.", "cross_sections": "Missed badly. 30 of 44 got a value. The 16 that release under three times their relaxation energy were off by a median factor of 10, and by up to 10⁵. The other 14 were off by a median factor of about 6,000, and by up to 10¹⁰ or more, nearly all too low, as were all 7 at attractive centres.", "barriers": "Missed. The cross-sections' own had a value for only 11, which missed by 0.02 eV on average, or as much as their size. Of the 16 classical barriers on the curves, 8 were under 0.1 eV, and the rest were 0.12 to 2.3 eV. So a high barrier or a small cross-section here doesn't show that the real capture is slow."}, "known_error": "A random sample, of 69 levels of 25 defects, was repeated in HSE06 in a cell about twice as large, at one k-point. In gaps over 2 eV the levels moved by 0.3% of the gap on average, the relaxation energies by 1.5% of their mean and the barriers by 5% of theirs. In narrower gaps those were 1.3%, 7% and 27%, the last mostly in a few cases. Cross-sections typically moved under twofold, but at worst by over 10⁵ (in Ge). By the later, fuller set of those repeats, about one in nine distances between the minima, and one in seven Huang–Rhys factors, moved by 10% or more. Searching 26 crossings in all coordinates changed their barriers by about 20% of their mean, and lowered 5 by over 0.1 eV. In a small cell, VASP's HSE06 repeated 172 sums of the two relaxation energies to 0.3% of their mean in the wider gaps, and to 0.5% in the narrower. In one more it ended in another electronic state, and was 55% higher. A barrier that rests on an extended curve is rough. Searching 61 defects again, with three times the random moves, found a lower state at 7 of their 183 stable charges (4%).", "definitions": "Q is the mass-weighted distance along the straight line from the higher charge's minimum (x = 0) to the lower's (x = 1). A charge's relaxation energy is its energy at the other's structure above its own minimum. Its phonon energy is from the cell's curvature along Q about that minimum, and its Huang–Rhys factor counts the phonons in its relaxation. A barrier on the curves is the least classical energy at which the two states meet, with the carrier at its band's edge. Tunnelling or a crossing off the line can make a real activation energy far lower, and a repulsive centre's field adds to it. Marcus's is (released − λ)²/4λ, for the mean relaxation energy λ, where the two are within twofold. A capture is inverted if it releases more than the final charge's relaxation energy. Light's energies are vertical ones, between the level and that band's edge. They're given where they lie in the gap and both charges keep the carrier on the defect, and don't show that it glows. A width is at half height, for a Gaussian. It takes one vibration along the line for all those in the cell, and so is narrower than they would give wherever soft and stiff ones both take part. A cross-section is for direct capture by many phonons alone, into one final structure, and is the coefficient over √(3kT/m), with the density-of-states mass. It leaves out capture through excited or hydrogen-like states, other vibrations, Auger capture and light, so a real one can be far larger. The carrier is taken to be in its band, though many oxides trap holes by themselves. A host's atom between the sites, with an empty site beside it, has sometimes just swung aside by about 1 Å, with its bonds whole. A small v is a vacancy.", "notes_with_values_in_HSE06_unless_they_name_another_method": ["In this host HSE06 traps a hole with no defect, about 0.11 eV from its band's edge. So a defect binds one only by as much as its level is deeper than that.", "Some of these results are doubtful; see the notes after them."], "band_gap_eV": {"HSE06": 5.72, "DD-r²SCAN": 6.58, "HISS": 6.58, "r²SCAN": 4.59}, "level_above_valence_band_eV": {"HSE06": 1.35, "DD-r²SCAN": 1.78, "HISS": 1.84, "r²SCAN": 0.69}, "distance_between_the_minima_u½Å": {"HSE06": 2.35, "DD-r²SCAN": 2.36, "HISS": 2.32, "r²SCAN": 2.27}, "longest_move_of_an_atom_Å": {"HSE06": 0.22, "DD-r²SCAN": 0.22, "HISS": 0.21, "r²SCAN": 0.2}, "part_of_each_relaxation_energy_from_ions_beyond_the_cell_eV": 0.28, "states": [{"charge": 2, "net_spin_μB": 1, "structure_in_HSE06": "A 3-fold site of O is empty, 2.38 Å from the Sc and 1.53 Å from the S.", "relaxation_energy_eV": {"HSE06": 0.97, "DD-r²SCAN": 1.01, "HISS": 1.07, "r²SCAN": 0.84}, "phonon_energy_meV": {"HSE06": 33, "DD-r²SCAN": 34, "HISS": 36, "r²SCAN": 32}, "Huang_Rhys_factor": {"HSE06": 24.0, "DD-r²SCAN": 25.0, "HISS": 25.0, "r²SCAN": 21.0}}, {"charge": 1, "net_spin_μB": 0, "structure_in_HSE06": "One Sc lies 0.39 Å from a 7-fold site of Hf, with 6 O at 2.04 to 2.36 Å and 1 S at 2.39 Å. One S lies between the sites, with 1 O at 1.68 Å, 1 Sc at 2.39 Å and 2 Hf at 2.62 to 2.84 Å. A 3-fold site of O is empty, 2.36 Å from the Sc and 1.46 Å from the S. Those two atoms are 2.39 Å apart.", "relaxation_energy_eV": {"HSE06": 1.06, "DD-r²SCAN": 1.1, "HISS": 1.13, "r²SCAN": 0.96}, "phonon_energy_meV": {"HSE06": 34, "DD-r²SCAN": 35, "HISS": 36, "r²SCAN": 33}, "Huang_Rhys_factor": {"HSE06": 26.0, "DD-r²SCAN": 27.0, "HISS": 27.0, "r²SCAN": 24.0}}], "electron_capture": {"reaction": "S_O–Sc_Hf(+2) + e⁻ → S_O–Sc_Hf(+1)", "centre": "attractive", "energy_released_eV": {"HSE06": 4.37, "DD-r²SCAN": 4.8, "HISS": 4.74, "r²SCAN": 3.89}, "barrier_on_the_curves_eV": {"DD-r²SCAN": "over 2.5", "HISS": "over 2.5"}, "Marcus's_barrier_eV": {"HSE06": "over 2.5", "DD-r²SCAN": "over 2.5", "HISS": "over 2.5", "r²SCAN": 2.48}, "emitted_light_eV": {"HSE06": 3.3, "DD-r²SCAN": 3.7, "HISS": 3.61, "r²SCAN": 2.93}, "its_width_at_0_K_eV": {"HSE06": 0.54, "DD-r²SCAN": 0.55, "HISS": 0.56, "r²SCAN": 0.52}, "absorbed_light_that_frees_the_carrier_eV": {"HSE06": 5.34, "DD-r²SCAN": 5.81, "HISS": 5.8}, "doubts_on_the_cross_section": "In HSE06 the capture releases over three times its relaxation energy, where one vibration gives far too little, and other routes usually take over. An attractive centre often captures much faster through its hydrogen-like states.", "direct_multiphonon_cross_section_at_300_K_cm²": {"HSE06": "under 1e-24", "DD-r²SCAN": "under 1e-24", "HISS": "under 1e-24", "r²SCAN": "under 1e-24"}, "in_HSE06": {"coupling_eV_per_u½Å": 0.011, "coupling_taken_at": "S_O–Sc_Hf(+1)", "Sommerfeld_factor_at_300_K": 21.0}}, "hole_capture": {"reaction": "S_O–Sc_Hf(+1) + h⁺ → S_O–Sc_Hf(+2)", "centre": "repulsive", "energy_released_eV": {"HSE06": 1.35, "DD-r²SCAN": 1.78, "HISS": 1.84, "r²SCAN": 0.69}, "barrier_on_the_curves_eV": {"HSE06": 0.04, "r²SCAN": 0.01}, "Marcus's_barrier_eV": {"HSE06": 0.03, "DD-r²SCAN": 0.13, "HISS": 0.12, "r²SCAN": 0.01}, "emitted_light_eV": {"HSE06": 0.38, "DD-r²SCAN": 0.77, "HISS": 0.77}, "its_width_at_0_K_eV": {"DD-r²SCAN": 0.5, "HISS": 0.52}, "absorbed_light_that_frees_the_carrier_eV": {"HSE06": 2.42, "DD-r²SCAN": 2.88, "HISS": 2.97, "r²SCAN": 1.66}, "doubts_on_the_cross_section": "With the coupling at S_O–Sc_Hf(+1) instead, HSE06 gives 1.3e-21 cm².", "direct_multiphonon_cross_section_at_300_K_cm²": {"HSE06": 2.5e-19, "DD-r²SCAN": 1.3e-20, "HISS": 1.7e-20, "r²SCAN": 5e-19}, "its_range_among_the_hybrids_in_decades": 1.3, "in_HSE06": {"coupling_eV_per_u½Å": 0.0046, "coupling_taken_at": "S_O–Sc_Hf(+2)", "Sommerfeld_factor_at_300_K": 0.0014, "coefficient_at_300_K_cm³_per_s": 1.7e-12, "cross_section_cm²": {"150 K": 2.7e-20, "450 K": 7.3e-19}, "its_activation_energy_near_300_K_eV": 0.07}}, "agreement_between_methods": {"the_level_lies": {"in the gap's lower half": "HSE06, DD-r²SCAN, HISS and r²SCAN"}, "the_lower_barrier_on_the_curves_is": {"the hole's": "HSE06, DD-r²SCAN, HISS and r²SCAN"}, "the_electron's_capture_is": {"inverted": "HSE06, DD-r²SCAN, HISS and r²SCAN"}, "the_hole's_capture_is": {"inverted": "HSE06, DD-r²SCAN and HISS", "not inverted": "r²SCAN"}, "range_of_λ_among_the_hybrids_as_percent_of_its_mean": 8}, "atoms_in_HSE06": {"orbital_that_takes_the_carrier": "By Löwdin's projections at x = 0.5 and one k-point, which can make like atoms differ, it has 52% on S1 (mostly p), 10% on O1 (mostly p), 7% on O9 (mostly p) and 7% on O7 (mostly p), and 2% on the half of the atoms that is furthest from the defect.", "bonds_and_near_distances_that_change_most_Å_from_+2_to_+1": ["Hf1–S1 3.312 → 3.205", "Sc1–S1 2.464 → 2.390", "Hf5–O8 2.313 → 2.239", "Hf4–O1 2.197 → 2.126", "Hf3–O10 2.172 → 2.237", "S1–O1 1.620 → 1.681"], "columns": "atom | place at x = 0, in Å from the defect's middle | move to x = 1, in Å | moments at x = 0 and 1, in μB | Bader charges likewise", "nearest_atoms": ["Sc1 | -1.45 -0.40 0.29 | 0.02 0.01 -0.02 | 0.01 0.00 | 2.10 2.09", "S1 | 0.77 -0.25 -0.76 | -0.03 0.03 0.06 | 0.50 0.00 | 0.41 -0.12", "O1 | 0.28 -1.77 -0.49 | 0.03 -0.05 0.06 | 0.12 0.00 | -1.30 -1.28", "O2 | -2.74 -1.61 1.24 | 0.00 0.00 0.00 | 0.00 0.00 | -1.39 -1.40", "O3 | -2.20 1.13 1.44 | 0.00 0.01 -0.01 | 0.00 0.00 | -1.39 -1.40", "O4 | -1.80 1.07 -1.20 | -0.03 0.02 -0.01 | 0.02 0.00 | -1.39 -1.40", "O5 | -0.32 -1.02 1.98 | -0.02 0.00 0.04 | 0.01 0.00 | -1.37 -1.37", "O6 | -2.16 -1.51 -1.42 | 0.00 0.01 0.00 | 0.00 0.00 | -1.41 -1.41", "O7 | 1.09 1.51 -2.09 | 0.11 0.16 -0.09 | 0.09 0.00 | -1.28 -1.33", "O8 | 2.69 1.11 1.31 | 0.08 0.02 0.03 | 0.02 0.00 | -1.42 -1.43", "Hf1 | 1.41 -0.10 2.48 | 0.00 0.00 -0.05 | 0.01 0.00 | 2.75 2.74", "Hf2 | 1.97 2.35 -0.31 | 0.01 -0.04 0.00 | 0.03 0.00 | 2.73 2.72", "O9 | 0.58 -1.14 -3.13 | 0.03 -0.08 -0.09 | 0.09 0.00 | -1.32 -1.35", "Hf3 | 2.34 -0.04 -2.87 | -0.08 0.01 0.04 | 0.01 0.00 | 2.75 2.75", "Hf4 | 1.98 -3.12 -0.23 | -0.01 0.01 0.01 | 0.01 0.00 | 2.75 2.76", "Hf5 | 3.62 2.60 2.82 | 0.00 -0.01 -0.01 | 0.00 0.00 | 2.78 2.78", "O10 | 3.38 -1.53 -4.07 | 0.00 -0.01 0.01 | 0.00 0.00 | -1.40 -1.40"]}, "curves_in_HSE06": {"columns": "x | Q in u½Å | the cell's energy in eV above its own minimum, of S_O–Sc_Hf(+2) | of S_O–Sc_Hf(+1). Brackets mark a point that the curve leaves out, as one charge's electrons are changing their state there or before it, and a dash one that wasn't obtained.", "points": ["-1.78 | -4.18 | 2.606 | 6.245", "-1.32 | -3.11 | 1.409 | 4.362", "-0.44 | -1.04 | 0.148 | 1.641", "0.00 | 0.00 | 0.000 | 0.778", "0.25 | 0.59 | 0.045 | 0.434", "0.50 | 1.18 | 0.178 | 0.191", "0.75 | 1.76 | 0.394 | 0.047", "1.00 | 2.35 | 0.686 | 0.000", "1.43 | 3.36 | 1.349 | 0.137", "1.90 | 4.47 | (2.122) | 0.596", "2.38 | 5.61 | – | 1.398", "2.89 | 6.80 | – | 2.600"]}, "host_crystal": {"primitive_cell_Å": ["5.1136 0.0000 -0.0068", "0.0000 5.1816 0.0000", "-0.8647 0.0000 5.2237"], "supercell_matrix": [[-1, 2, -1], [1, 2, 1], [2, -1, -1]], "nearest_image_Å": 12.4, "means_over_directions_in_r²SCAN": {"optical_permittivity": 4.55, "static_permittivity": 17.6, "mean_longitudinal_optical_phonon_meV": 83}, "masses_of_one_band_and_valley_in_HSE06": {"electron": {"density_of_states": 1.6, "harmonic_mean": 1.3}, "hole": {"density_of_states": 3.1, "harmonic_mean": 2.7}}}, "notes_on_the_results": {"notes_with_values_in_HSE06_unless_they_name_another_method": ["In S_O–Sc_Hf(+2), S has left its site.", "S_O–Sc_Hf(+2) is never the lowest charge (a negative U), by at least 0.43 eV: +3 and +1 are equal at 1.71 eV from the valence band's edge.", "This S_O–Sc_Hf(+1) lies 0.07 eV above the lowest that was found at that charge, and so is metastable. The level between the two charges' lowest states is at 1.28 eV from the valence band's edge.", "In S_O–Sc_Hf(+1), S has left its site."]}, "run_times": ["HSE06 relaxation and search for lower electronic states in our DFT code, 4 runs (144 atoms): 32 to 38 s each on one H100.", "HSE06 in our DFT code: both charges' relaxations, the points of both curves, and the searches for lower electronic states (144 atoms): 253 s on one H100.", "HSE06 relaxation of the perfect supercell, and band edges in the primitive cell, in our DFT code (144 atoms): 19 s on one H200.", "HSE06 electron–phonon couplings with the band edges in our DFT code (144 atoms): 167 s on one H100.", "DD-r²SCAN in our DFT code: both charges' relaxations, the points of both curves, and the searches for lower electronic states (144 atoms): 315 s on one H100.", "DD-r²SCAN relaxation of the perfect supercell, and band edges in the primitive cell, in our DFT code (144 atoms): 17 s on one H200.", "HISS in our DFT code: both charges' relaxations, the points of both curves, and the searches for lower electronic states (144 atoms): 288 s on one H100.", "HISS relaxation of the perfect supercell, and band edges in the primitive cell, in our DFT code (144 atoms): 49 s on one H200.", "r²SCAN in our DFT code: both charges' relaxations, the points of both curves, and the searches for lower electronic states (144 atoms): 1,115 s on 32 vCPUs (AMD EPYC 9755).", "r²SCAN relaxation of the perfect supercell, and band edges in the primitive cell, in our DFT code (144 atoms): 20 s on 32 vCPUs (AMD EPYC)."]}